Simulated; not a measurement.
{"material": "amorphous Si₈₈Al₁₂ oxynitride with 37% N", "nominal_atomic_percent": {"Al": 4.55, "N": 22.97, "O": 39.11, "Si": 33.37}, "how_its_cells_were_made": "The learned potential PET-MAD-S 1.6 cooled 6 melts of about 100 atoms (starting temperature 4100 to 4500 K) at 90 to 99 K/ps, with its pressure corrected to DFT's, to 45% of their starting temperature, and then to 300 K in a few ps. VASP, in r²SCAN+rVV10 without spin, then relaxed each glass's atoms and volume at 0 K. Springs kept the hot anions from pairing. So fast a quench leaves more disorder than a real glass has, and the composition may really crystallise or unmix.", "cell": "Number 3 of 6. One cell's values scatter about the glass's.", "atoms_in_the_cell": {"Al": 5, "N": 23, "O": 39, "Si": 33}, "structure": {"method": "A learned potential's quench, last relaxed in r²SCAN+rVV10 by our DFT code.", "cubic_cell_side_angstrom": 10.577, "positions_angstrom": {"Al": [[5.54, 1.26, 8.77], [6.93, 4.15, 8.32], [2.83, 3.27, 4.51], [4.97, 6.75, 8.01], [3.06, 7.85, 0.5]], "N": [[4.63, 10.5, 9.73], [2.42, 1.67, 5.4], [2.68, 1.17, 0.82], [6.13, 8.58, 8.17], [8.52, 9.09, 6.65], [5.2, 1.25, 5.34], [4.73, 6.8, 3.9], [2.21, 9.19, 10.08], [0.48, 2.97, 7.34], [5.37, 9.08, 4.3], [8.98, 6.5, 3.16], [4.37, 2.27, 7.37], [6.59, 8.11, 0.25], [4.46, 7.35, 9.84], [4.64, 7.46, 6.38], [0.27, 10.22, 5.3], [10.13, 4.75, 5.31], [8.52, 3.26, 8.61], [5.58, 3.15, 9.42], [2.61, 8.49, 4.71], [1.56, 0.09, 3.27], [7.31, 6.72, 5.25], [8.4, 3.9, 3.52]], "O": [[4.61, 3.82, 4.86], [3.29, 4.78, 3.1], [6.9, 0.67, 3.46], [8.74, 2.55, 5.89], [8.7, 9.43, 3.19], [0.38, 8.24, 3.08], [0.87, 5.64, 7.52], [6.91, 0.56, 7.99], [5.99, 5.27, 0.68], [9.24, 8.18, 0.98], [6.65, 2.84, 1.48], [2.62, 3.45, 9.17], [2.17, 4.41, 5.61], [3.57, 10.08, 6.73], [4.38, 0.38, 2.89], [9.53, 0.82, 7.52], [6.51, 5.86, 8.87], [0.99, 5.74, 3.32], [4.13, 3.53, 0.97], [4.26, 5.08, 7.91], [8.91, 1.57, 2.32], [0.24, 2.59, 9.92], [8.93, 3.71, 0.81], [0.15, 2.34, 4.21], [0.48, 9.53, 7.85], [2.42, 7.94, 7.59], [6.26, 5.0, 3.28], [10.11, 7.33, 5.37], [3.54, 8.59, 2.05], [2.33, 6.41, 1.07], [8.46, 9.39, 9.29], [6.52, 3.76, 6.65], [0.42, 7.43, 9.28], [2.13, 1.01, 8.8], [8.98, 6.56, 7.6], [1.57, 3.95, 1.36], [9.99, 5.19, 9.69], [2.8, 2.37, 2.9], [7.68, 10.36, 0.98]], "Si": [[6.01, 6.59, 10.32], [5.66, 3.67, 0.51], [3.95, 8.28, 3.57], [2.73, 2.82, 1.27], [5.43, 2.81, 6.0], [9.41, 8.09, 2.58], [1.04, 1.04, 4.64], [5.74, 7.56, 5.11], [2.91, 0.15, 10.0], [9.37, 2.4, 7.38], [5.38, 8.9, 9.63], [3.7, 1.02, 6.25], [8.19, 3.01, 2.06], [3.29, 8.48, 6.34], [5.51, 0.17, 4.05], [9.99, 10.03, 6.77], [8.05, 8.97, 0.2], [1.99, 5.33, 2.15], [8.08, 0.18, 2.49], [9.56, 3.65, 9.91], [10.31, 6.1, 4.26], [8.67, 7.42, 6.23], [10.31, 6.22, 8.5], [2.87, 0.71, 2.47], [4.09, 3.62, 8.47], [7.45, 9.58, 7.98], [4.73, 5.17, 3.78], [0.83, 4.43, 6.46], [1.36, 2.46, 8.75], [1.16, 9.23, 4.13], [7.7, 5.55, 3.82], [1.4, 8.58, 8.72], [9.49, 3.31, 4.67]]}}, "density": {"method": "The volume that VASP's r²SCAN+rVV10 gave after the learned potential's quench.", "known_error": "It was 4% from the measured density (root mean square) in 45 oxide glasses and dense films.", "g_per_cm3": 2.82}, "thermal_conductivity": {"method": "Calculated by the harmonic theory of Allen and Feldman, in r²SCAN+rVV10 without spin, by our plane-wave PAW DFT code. That relaxed the cell's atoms again at its volume, to 0.003 eV/Å, and found its force constants by perturbation theory, at 500 eV and Γ. They were interpolated to 4×4×4 wavevectors, with the long-ranged forces of the Born charges. A mode's diffusivity sums its couplings to the others by the heat flux, and we gave that sum's delta function a Gaussian's standard deviation of 1.7 meV, which is four spacings of the lower half of the modes. The modes have Bose–Einstein statistics, and the structure is frozen at every temperature. Anharmonicity, the long free paths of sound waves, any electrons' heat and a film's interfaces are left out.", "known_error": "It usually reads low, and it failed its check on films. For about 55 bulk oxide glasses at room temperature, it gave a median 0.8 of the measured value, and 0.65 to 1.1 for eight in ten. About a quarter of those were measured as diffusivities, which we multiplied by our own heat capacities. For 19 oxide and nitride films the median was 0.8 too, but that range was 0.5 to 1.6, and it predicted the changes between one laboratory's films no better than assuming none. In–Zn and In–Ga–Zn oxides read 0.45 to 0.75, and no oxide of Hf or Zr could be checked. Other temperatures are nearly unchecked, and the cold values can be much lower still, as Si₃N₄'s was at 100 K.", "at_300_k_w_per_m_k": 1.16, "along_x_y_and_z_at_300_k_w_per_m_k": [1.08, 1.35, 1.05], "by_temperature_w_per_m_k": {"100 K": 0.479, "150 K": 0.73, "200 K": 0.915, "250 K": 1.05, "300 K": 1.16, "400 K": 1.3, "500 K": 1.39, "600 K": 1.45}}, "dielectric_response": {"method": "Perturbation theory in r²SCAN+rVV10 by our DFT code, on a shifted 2×2×2 mesh, with the ions' part from the harmonic modes at Γ. One soft mode can dominate that part in a cell.", "known_error": "These weren't themselves checked against measurements. In 356 oxide cells both constants were a median 2% above those of a method in VASP, whose static constant erred by about 25% against measured oxides. That one was 1.6 to 1.8 times too high for five of nine films with much La or Zr, and only 0.4 to 0.6 of the four highest measured constants, those of Nb₂O₅, SrTa₂O₆, LaLuO₃ and a bismuth borate.", "electronic_dielectric_constant": 3.01, "static_dielectric_constant": 6.25, "mean_born_charges_e": {"Al": 2.8, "N": -2.15, "O": -1.83, "Si": 3.23}}, "run_times": ["r²SCAN+rVV10 relaxation, perturbation theory with a field and Allen–Feldman sums in our DFT code (100 atoms): 375 s on 16 vCPUs (AMD EPYC)."]}